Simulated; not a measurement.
{"formula": "In", "space_group": "I4/mmm", "property": "relaxed structure and ground state", "method": {"name": "rev-vdW-DF2", "program": "VASP 6.6.1", "in_general": "The crystal is relaxed with density functional theory in VASP, a plane-wave PAW code, using rev-vdW-DF2, a nonlocal van der Waals functional, with spin. DFT starts from a learned potential's guess (PET-MAD or PET-OMat) where that lies near the starting structure, and from the starting structure too where the guess goes far. A few collinear magnetic orders are tried wherever a moment survives, and the relaxation keeps the starting symmetry unless such an order lowers it. All this is at 0 K, for perfectly ordered crystals, without zero-point energy, spin–orbit coupling or a Hubbard U. VASP gives the energies, forces and stresses, and our own optimiser moves the atoms and the cell, with the stress corrected for the finite cutoff."}, "values": {"volume_Å3_per_atom": 26.8, "density_g_per_cm3": 7.11, "formation_energy_eV_per_atom": 0.0, "band_gap_eV": 0.0, "magnetic_order": "none"}, "structure": {"cell": {"a": 3.201, "c": 5.231}, "sites": [["In", "2a", 0, 0, 0]], "relaxed_in": "rev-vdW-DF2", "starting_structure": "a measured one from the Crystallography Open Database", "before_relaxation": {"space_group": "I4/mmm", "cell": {"a": 3.251, "c": 4.947}, "sites": [["In", "2a", 0, 0, 0]]}}, "measured": ["Measured at an unlisted temperature: a = 3.251 Å and c = 4.947 Å (Moshopoulou et al., Acta Crystallographica B, 2006; COD 2100456). The relaxed volume is 2.5% larger."], "notes_on_the_results": {"notes": ["Relaxed In: space group I4/mmm, 1 atom in the primitive cell, 26.80 Å³ per atom, 7.11 g/cm³", "Neighbours: In has 12 In (4 at 3.20 and 8 at 3.46 Å) [cuboctahedron].", "Formation energy: 0.000 eV per atom, from tetragonal In (space group I4/mmm).", "Magnetism: no moments survive from a start with parallel spins.", "Band gap (rev-vdW-DF2): none, so it is a metal. The density of states at the Fermi level, averaged over about 0.1 eV, is 0.44 per eV per atom."]}, "run_times": {"this_calculation": ["VASP, rev-vdW-DF2 single point (1 atom, 200 k-points, spin-polarised, light settings): 14 s on 16 vCPUs (AMD EPYC).", "The learned potential PET-OMat, finite-difference Hessian to precondition DFT's relaxation, 2 runs (1 atom): 9 to 11 s each on 4 vCPUs (AMD EPYC).", "VASP, rev-vdW-DF2 relaxation, 2 runs (1 atom): 55 s (2,000 k-points, 5 steps) and 75 s (4,000 k-points, 4 steps) on 16 vCPUs.", "VASP, rev-vdW-DF2 single point with band energies (1 atom, 12×12×12 k-mesh, bands at 349 k-points): 29 s on 16 vCPUs (AMD EPYC).", "Together these used 47 vCPU-minutes."]}}